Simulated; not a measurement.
{"formula": "Sr2LaNbO6", "space_group": "C2/m", "property": "band gap", "method": {"name": "HSE06, without phonons or spin–orbit coupling, but for the values that name the coupling", "program": "dft"}, "notes": ["Coordinates of k are in the reciprocal axes of the conventional cell."], "structure": {"cell": {"a": 10.197, "b": 5.969, "c": 6.018, "beta": 124}, "sites": [["Sr", "4i", 0.2455, 0, 0.7239], ["La", "2a", 0, 0, 0], ["Nb", "2d", 0, 0.5, 0.5], ["O", "4i", 0.2779, 0, 0.1696], ["O", "8j", 0.0631, 0.266, 0.3391]], "relaxed_in": "r²SCAN", "starting_structure": "a calculated one from the Alexandria database"}, "values": {"band_gap_eV": 4.66, "gap_type": "indirect", "valence_top_at": "zone-boundary point k = (0, 0, 0.5)", "conduction_bottom_at": "Γ", "least_direct_gap_eV": 4.9, "least_direct_gap_at": "zone-boundary point k = (1, 0, 0)", "band_gap_with_spin_orbit_eV": 4.65}, "ground_state": {"method": "r²SCAN", "program": "dft", "energy_above_hull_meV_per_atom": 32, "band_gap_eV": 3.66, "magnetic_order": "none"}, "notes_on_the_results": {"notes": ["The gap with spin–orbit coupling is HSE06's, less the 0.01 eV that the coupling takes from the gap in r²SCAN on this structure.", "The remaining notes are on the crystal's structure and ground state.", "Another structure of this formula, one built by analogy with a form of Sr₂YNbO₆, in space group P2_1/c, lies 16 meV per atom below the crystal."], "on_the_method": {"known_error": "In our tests on 35 oxides of early transition metals to which it gave over 4 eV, HSE06's gap was always wider than the measured one, mostly an edge of absorption, by 1.0 eV on average."}}, "run_times": {"this_property": ["HSE06 single point with band energies (10 atoms, 36 k-points, bands at 5 k-points): 17 s on 16 vCPUs (Intel Xeon).", "r²SCAN+SOC single point with band energies (10 atoms, 4×4×4 k-mesh, with a search for the band edges over many further k-points): 8 s on 16 vCPUs (AMD EPYC).", "Together these used 6.7 vCPU-minutes.", "Of these, the runs added for a study of the band edges with spin–orbit coupling (methods run: r²SCAN+SOC) used 2.1 vCPU-minutes.", "A calculation may also rest on runs that weren't added for it."]}}